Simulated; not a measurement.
{"formula": "Nb7Ru", "space_group": "I4/mmm", "property": "phonon-limited electrical resistivity", "method": {"name": "Harmonic phonons and their coupling to the electrons by linear response in r²SCAN, without spin–orbit coupling, and then the Boltzmann equation, whose result our own script scales to the converged plasma energy", "program": "dft", "known_error": "In our tests it gave 0.35 to 1.6 times the measured resistivities of 37 compounds, and typically 0.85 times."}, "notes": ["Its metals are perfectly ordered here, and a real alloy of them may not be. The resistivity is the ordered model's. Scattering by disorder is left out, and can far outweigh the phonons', so the disordered alloy's may be many times higher.", "The mesh of phonons stands for a supercell 13 Å wide. The electrons' smearing of 0.4 eV, with which the phonons were calculated, can hide a weak charge-density wave. For the sums over the Fermi surface, the phonons and their coupling were interpolated onto a much denser mesh.", "The resistivity that is given without an axis is the inverse of the conductivity's mean over directions, the mean free path is a mean too, and the plasma energy a root mean square.", "In our tests on 20 superconductors, λ in r²SCAN was typically 1.5 times the value inferred from experiment."], "values": {"resistivity_300K_microohm_cm": 12, "resistivity_by_axis_300K_microohm_cm": {"a": 11, "c": 18}, "resistivity_rise_300K_percent_per_K": 0.37, "resistivity_77K_microohm_cm": 1.7, "resistivity_of_8nm_wire_along_best_of_three_axes_300K_microohm_cm": 17, "current_weighted_mean_free_path_300K_nm": 6.5, "drude_lifetime_300K_fs": 9.2, "electronic_thermal_conductivity_by_wiedemann_franz_300K_W_per_m_K": 59, "plasma_energy_eV": 6.6, "plasma_energy_by_axis_eV": {"a": 7.0, "c": 5.5}, "root_mean_square_fermi_speed_1e6_m_per_s": 0.59, "states_of_both_spins_at_fermi_level_per_eV_per_atom": 0.81, "electron_phonon_coupling_lambda": 0.5, "transport_electron_phonon_coupling": 0.49, "phonon_energy_below_which_half_of_the_transport_coupling_lies_meV": 20, "phonon_energy_below_which_half_of_the_resistivity_at_77K_lies_meV": 19}, "structure": {"cell": {"a": 4.6, "c": 13.104}, "sites": [["Nb", "2a", 0, 0, 0], ["Nb", "4e", 0, 0, 0.2469], ["Nb", "8g", 0, 0.5, 0.1221], ["Ru", "2b", 0, 0, 0.5]], "relaxed_in": "r²SCAN", "starting_structure": "a calculated one from the Alexandria database"}, "ground_state": {"method": "r²SCAN", "program": "dft", "energy_above_hull_meV_per_atom": 0, "magnetic_order": "none"}, "notes_on_the_results": {"notes": ["In μΩ cm, the resistivity is 1207 times the transport coupling, λ_tr, over the square of the plasma energy in eV, times 0.95 for how fully 300 K excites the phonons, and times 0.96 for the rest: the current favours the states that scatter least, and the bands change within kT of the Fermi level. The rise with temperature and the value at 77 K are by Ziman's formula, which at 77 K lay 10 to 80% above the full Boltzmann equation in our tests.", "The wire is a square one along a, the best of three directions at right angles, whose walls scatter every electron diffusely. Wires in other directions may differ: in our two tests on cubic metals, they gave up to 7% more in NiAl, and about twice as much in ReO₃.", "The mean free path isn't scaled to the converged plasma energy, and its convergence with the mesh for the Fermi surface wasn't checked. With an eighth of the points on the mesh for the Fermi surface, the resistivity comes out within 1%, and the wire's differs by under 1%. The full mesh's density of states is within 3% of the converged one. There were 2 runs, in which the phonons' mesh, the k-points and the Fermi surface's mesh stood for supercells of the following widths. At 12, 35 and 94 Å, the softest phonons depended much on their interpolation, and λ was 0.50. The run at 13, 39 and 104 Å gave this result. At q = (0.5, 0, 0.5) in the reciprocal axes of the cell that is given, where a distortion would double the primitive cell, the phonons are merely interpolated, so an instability there could be missed."]}, "run_times": {"this_property": ["r²SCAN single point, 2 runs (8 atoms): 5 s (75 k-points) and 19 s (800 k-points) on 4 vCPUs (Intel Xeon).", "r²SCAN relaxation (8 atoms, 256 k-points, 3 steps): 14 s on 4 vCPUs (Intel Xeon).", "r²SCAN DFPT electron–phonon coupling with its ground state, Boltzmann resistivity and Eliashberg equations, 2 runs (8 atoms): 18 min (243 k-points, 9-point q-mesh, 4,608-point fine k- and q-mesh) and 53 min (432 k-points, 16-point q-mesh, 8,192-point fine k- and q-mesh) on 60 vCPUs (Intel Xeon).", "Together these used 71 vCPU-hours."]}}